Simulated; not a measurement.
{"formula": "K2Y2UTe6", "space_group": "C2/m", "property": "relaxed structure and formation energy", "method": {"name": "r²SCAN+rVV10", "program": "dft", "known_error": "On compounds of Pa to Cm in our tests, with or without rVV10, it missed over 50 measured formation enthalpies by 0.07 to 0.08 eV per atom and 147 volumes by 2.2% on average. Its competing phases and elements may have used any of our builds. Put on one zero, their energies agreed within 0.13 meV per atom in nine of ten, but about one magnetic run in fifty ended in another state."}, "notes": ["A learned potential took the relaxation's first steps, and DFT finished it. No distortion of lower symmetry was looked for, except any that an order of spins or orbitals brings, so the crystal may be unstable against one.", "In our tests the cohesive energies of 22 transition metals missed by 0.4 eV per atom on average, and a compound carries its elements' errors in proportion.", "In our tests the cohesive energies of Th to Cm missed by up to 1 eV per atom.", "A label such as Te1 counts that element's sites, in the structure's order.", "The formation energy is relative to bcc K, hcp Y (ferromagnetic in r²SCAN+rVV10, unlike the real metal; the moments lower that metal by about 40 meV per Y atom), α-U and trigonal Te.", "A partly filled 5f shell has several states in r²SCAN, and a calculation can end in one that is up to 0.1 eV per atom above the lowest, with another gap and another ranking of the magnetic orders.", "The moments on uranium are the spins alone, without the orbital moment, which opposes the spin and is usually as large or larger. The real moments on uranium, and their order, may be quite different, or they may vanish.", "Uranium has no stable isotope, so this crystal is radioactive.", "With moments on an open 5f shell, the gap in r²SCAN+rVV10 was typically one to two thirds of HSE06's in our tests, both without spin–orbit coupling, which may narrow them.", "r²SCAN+rVV10 can choose the wrong magnetic order, or give one to a crystal that really has none."], "caution": "Some of these results are doubtful; see the notes after them.", "structure": {"cell": {"a": 7.638, "b": 13.274, "c": 8.605, "beta": 107.45}, "sites": [["K", "4g", 0, 0.1668, 0], ["Y", "4h", 0, 0.3323, 0.5], ["U", "2c", 0, 0, 0.5], ["Te", "4i", 0.2632, 0, 0.29], ["Te", "8j", 0.2382, 0.1649, 0.7117]], "relaxed_in": "r²SCAN+rVV10", "before_relaxation": {"source": "a calculated one from the Alexandria database", "space_group": "C2/m", "cell": {"a": 7.685, "b": 13.283, "c": 8.823, "beta": 107.02}, "sites": [["K", "4g", 0, 0.1676, 0], ["Y", "4h", 0, 0.3323, 0.5], ["U", "2c", 0, 0, 0.5], ["Te", "4i", 0.2624, 0, 0.2949], ["Te", "8j", 0.2362, 0.1644, 0.7071]]}}, "values": {"formation_energy_eV_per_atom": -1.457, "cohesive_energy_eV_per_atom": 4.33, "band_gap_eV": 0.67, "gap_is_direct": false, "least_direct_gap_eV": 0.8, "density_g_per_cm3": 5.03, "volume_Å3_per_atom": 37.83, "magnetic_order": "antiferromagnetic", "kind_of_order_is_decided_in_this_method": true, "net_moment_μB_per_formula_unit": 0.0, "dimensions_of_bonding": 3, "is_polar": false, "nearest_neighbours_Å": {"U–Te": 3.07, "Y–Te": 3.08, "K–Te": 3.49}, "neighbours": {"K": "6 Te at 3.49 Å [KTe₆ octahedron, angles 78 to 102°]", "Y": "6 Te (2 at 3.08 and 4 at 3.09 Å) [YTe₆ octahedron]", "U": "6 Te (4 at 3.07 and 2 at 3.08 Å) [UTe₆ octahedron]", "Te1": "1 U at 3.08 Å, 2 Y at 3.09 Å and 2 K at 3.49 Å", "Te2": "1 U at 3.07 Å, 2 Y at 3.08 and 3.09 Å and 2 K at 3.49 Å"}}, "notes_on_the_results": {"notes": ["Through its 6 Te, Y shares edges with 3 Y and 3 U. Through its 6 Te, U shares edges with 6 Y. That count leaves out K.", "No energy above the hull was calculated in this method.", "The spins lie 7.6 Å or more apart and hardly couple, so they would be paramagnetic at all but the lowest temperatures.", "An order of the f orbitals strains the crystal by up to 0.4%, which is averaged out in the structure that is given.", "Its gap is called direct or indirect in the zone of the magnetic cell, which is twice as large as the crystal's primitive cell and folds its bands. Spin–orbit coupling, which is left out, splits the 5f bands of uranium, and may change the band gap markedly.", "The f electrons can settle in several states here, and a plain start needn't reach the lowest. So after a first relaxation and search of the magnetic orders, the DFT code searched for it, on coarse settings and with no symmetry imposed. The r²SCAN+rVV10 structure and order were then found again, starting from that search's orbitals, which may have less symmetry than the structure that is given. A lower state may still exist, as in a larger cell. Each search of the orbitals was also tried with a negligible U, of 10⁻⁶ eV, which can change where it ends. The crystal isn't compared with competing phases, since their orbitals weren't searched in that way. The ground state wasn't run with spin–orbit coupling, since such a run can't be started from chosen orbitals here."]}, "run_times": {"relaxation_and_ground_state": ["The learned potential PET-OMat, first guess at the structure, which DFT may not use (11 atoms): 9 s on 4 vCPUs (Intel Xeon).", "r²SCAN+rVV10 single point, 5 runs (11 atoms): from 20 s (30 k-points, light settings) to 36 s (36 k-points, spin-polarised, light settings) on 4 vCPUs (Intel Xeon), summing to 2.4 min.", "r²SCAN+rVV10 single point, 8 runs (spin-polarised): from 6 s (11 atoms, 40 k-points, light settings) to 62 s (22 atoms, 18 k-points, light settings) on 16 vCPUs, summing to 3.5 min.", "r²SCAN+rVV10 relaxation, 7 runs (spin-polarised): from 2.3 min (11 atoms, 100 k-points, 2 steps) to 18 min (22 atoms, 60 k-points, 2 steps) on 16 vCPUs (Intel Xeon), summing to 51 min.", "r²SCAN+rVV10 relaxation, 2 runs (11 atoms, 48 k-points, spin-polarised): 7.4 min (2 steps) and 29 min (7 steps) on 4 vCPUs (Intel Xeon).", "r²SCAN+rVV10 search for the lowest filling of the orbitals, 6 runs (spin-polarised, light settings): from 49 s (11 atoms, 8 k-points) to 4.8 min (22 atoms, 4 k-points) on 4 vCPUs (Intel Xeon), summing to 18 min.", "r²SCAN+rVV10 single point, 14 runs: from 30 s (11 atoms, 32 k-points, light settings) to 11 min (22 atoms, 24 k-points, spin-polarised) on 4 vCPUs (Intel Xeon), summing to 57 min.", "r²SCAN+rVV10 single point with band energies, 2 runs (22 atoms, 60 k-points, spin-polarised): 8.9 min (bands at 107 k-points) and 11 min (bands at 29 k-points) on 16 vCPUs (Intel Xeon).", "Together these used 27 vCPU-hours."]}}